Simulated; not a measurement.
{"formula": "MnTa2S6", "space_group": "P-1", "property": "band gap", "method": {"name": "HSE06, without phonons or spin–orbit coupling, but for the values that name the coupling", "program": "dft", "known_error": "In our tests on 44 magnetic insulators of 3d metals, HSE06 missed the measured gap, mostly an edge of absorption, by 0.7 eV on average, and was usually too wide."}, "notes": ["Whether the gap is direct is judged in the zone of the magnetic cell, which is twice as large as the crystal's primitive cell and folds its bands.", "HSE06 can hold up moments and open a false gap in a compound that is really a metal, as many with one d electron or a mixed valence are.", "That is with the moments along c, and is only an estimate, since a magnet's band edges may be other states in the two methods.", "The remaining notes are on the crystal's structure and ground state.", "r²SCAN+rVV10 can choose the wrong magnetic order, or give one to a crystal that really has none."], "caution": "The crystal's structure or ground state is in some doubt; see the notes after the results.", "values": {"band_gap_eV": 0.77, "gap_type": "indirect", "least_direct_gap_eV": 0.82, "band_gap_with_spin_orbit_eV": 0.77}, "structure": {"cell": {"a": 3.447, "b": 7.203, "c": 8.105, "alpha": 75.71, "beta": 77.91, "gamma": 89.57}, "sites": [["Mn", "1a", 0, 0, 0], ["Ta", "2i", 0.3813, 0.675, 0.3079], ["S", "2i", 0.1674, 0.5778, 0.655], ["S", "2i", 0.1711, 0.0982, 0.657], ["S", "2i", 0.4981, 0.7482, 0.0084]], "relaxed_in": "r²SCAN+rVV10", "starting_structure": "a calculated one from the Alexandria database"}, "ground_state": {"method": "r²SCAN+rVV10", "program": "dft", "energy_above_hull_meV_per_atom": 31, "band_gap_eV": 0.13, "band_gap_with_spin_orbit_eV": 0.13, "magnetic_order": "antiferromagnetic"}, "notes_on_the_results": {"notes": ["Spin–orbit coupling doesn't change the gap in r²SCAN+rVV10 on this structure, and so is taken not to change HSE06's.", "The coupling changes the ground state's gap by at most a third, and on average narrows its direct gaps by under a third of the least one, so the bands are taken not to be inverted by it.", "The remaining notes are on the crystal's structure and ground state.", "The crystal's relaxation began in space group C2/m with 9 atoms in the primitive cell, and didn't keep that symmetry.", "Calculated moments can open a gap as narrow as this crystal's in one that is really a metal, as r²SCAN's do in TaSe₂, though a real gap may also be wider."]}, "run_times": {"this_property": ["HSE06 single point with band energies, 2 runs (18 atoms, 18 k-points, spin-polarised): 36 s (bands at 8 k-points) and 45 s (bands at 7 k-points) on 16 vCPUs (AMD EPYC).", "PBEsol+U single point (18 atoms, 8 k-points, spin-polarised): 9 s on 4 vCPUs (AMD EPYC).", "HSE06 single point (18 atoms, 18 k-points, spin-polarised): 21 s on 16 vCPUs (AMD EPYC).", "Together these used 28 vCPU-minutes."]}}